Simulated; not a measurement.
{"formula": "C12H26N2O10", "space_group": "P-1", "property": "band gap", "method": {"name": "HSE06, without phonons or spin–orbit coupling, but for the values that name the coupling", "program": "dft"}, "values": {"band_gap_eV": 6.5, "gap_type": "direct", "valence_top_at": "Γ", "conduction_bottom_at": "Γ", "least_direct_gap_eV": 6.5, "band_gap_with_spin_orbit_eV": 6.5}, "structure": {"cell": {"a": 5.628, "b": 8.086, "c": 9.056, "alpha": 87.4, "beta": 73.59, "gamma": 83.38}, "sites": [["C", "2i", 0.0851, 0.2578, 0.4169], ["C", "2i", 0.1155, 0.4463, 0.0075], ["C", "2i", 0.1154, 0.9491, 0.0114], ["C", "2i", 0.167, 0.7047, 0.4697], ["C", "2i", 0.2727, 0.3662, 0.858], ["C", "2i", 0.2933, 0.8843, 0.8625], ["H", "2i", 0.0671, 0.8445, 0.0911], ["H", "2i", 0.0765, 0.1671, 0.334], ["H", "2i", 0.066, 0.3479, 0.0942], ["H", "2i", 0.1501, 0.3699, 0.3552], ["H", "2i", 0.1552, 0.6226, 0.3796], ["H", "2i", 0.2175, 0.0232, 0.0659], ["H", "2i", 0.2341, 0.5187, 0.051], ["H", "2i", 0.2203, 0.074, 0.5477], ["H", "2i", 0.2822, 0.2634, 0.5821], ["H", "2i", 0.2918, 0.639, 0.5321], ["H", "2i", 0.3676, 0.827, 0.3004], ["H", "2i", 0.4444, 0.1584, 0.4189], ["H", "2i", 0.5014, 0.7621, 0.9867], ["O", "2i", 0.2171, 0.3998, 0.736], ["O", "2i", 0.2532, 0.8563, 0.4023], ["O", "2i", 0.2636, 0.9235, 0.7359], ["O", "2i", 0.4602, 0.2631, 0.8673], ["O", "2i", 0.4858, 0.7819, 0.8728], ["N", "2i", 0.2711, 0.1849, 0.4965]], "relaxed_in": "r²SCAN+rVV10", "starting_structure": "a measured one from the Crystallography Open Database"}, "ground_state": {"method": "r²SCAN+rVV10", "program": "dft", "energy_above_hull_meV_per_atom": 107, "band_gap_eV": 5.12, "magnetic_order": "none"}, "notes_on_the_results": {"notes": ["Spin–orbit coupling doesn't change the gap in r²SCAN on this structure, and so is taken not to change HSE06's."], "on_the_method": {"known_error": "In our tests on 19 crystals other than halides to which it gave over 6 eV, HSE06 missed the measured gap, mostly an edge of absorption, by 0.65 eV on average, and was usually too narrow."}}, "run_times": {"this_property": ["HSE06 single point with band energies (50 atoms, 16 k-points, bands at 5 k-points): 17 s on 16 vCPUs (AMD EPYC).", "r²SCAN single point, 2 runs (50 atoms): 5 s (32 k-points) and 11 s (112 k-points) on 16 vCPUs (AMD EPYC).", "r²SCAN single point with band energies, 2 runs (50 atoms, 32 k-points): 9 s (bands at 22 k-points) and 16 s (bands at 130 k-points) on 16 vCPUs (AMD EPYC).", "r²SCAN+SOC single point with band energies (50 atoms, 32 k-points, with a search for the band edges over many further k-points): 24 s on 16 vCPUs (AMD EPYC).", "Together these used 22 vCPU-minutes.", "Of these, the runs added for a study of the band edges with spin–orbit coupling (methods run: r²SCAN, r²SCAN+SOC) used 17 vCPU-minutes.", "A calculation may also rest on runs that weren't added for it."]}}